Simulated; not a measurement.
{"formula": "LaAg3Ga3", "space_group": "P2_1/m", "property": "Bader charges", "method": {"name": "r²SCAN, with Bader's analysis of the density", "program": "our DFT code", "known_error": "In our tests on over 100 crystals, our DFT code's and VASP's mean charges of an element differed by 0.01 e in the median, and by about 0.3 e at most, in perchlorates, where our DFT code's match a calculation with all the electrons."}, "notes": ["Sites are numbered by element in the order of the structure's list, and are given only where an element's atoms differ by 0.05 e or more.", "A Bader charge is not an oxidation state: in a salt it's usually smaller, and in an alloy it also counts how the atoms share the space.", "Our own script averages the atoms' charges, and gives any maximum of the density on a bond between two like atoms of a non-metal or metalloid to those atoms.", "Electrons between the atoms, as in an electride, count as an atom's unless the density has a maximum there."], "values": {"mean_charges_e": {"La": 1.52, "Ag": -0.38, "Ga": -0.13}, "charges_of_unlike_sites_e": {"Ag1": -0.51, "Ag2": -0.4, "Ag3": -0.22}, "mean_basin_volumes_Å3": {"La": 23.1, "Ag": 20.4, "Ga": 18.4}}, "structure": {"cell": {"a": 7.095, "b": 4.421, "c": 9.488, "beta": 110.48}, "sites": [["La", "2e", 0.1144, 0.25, 0.2482], ["Ag", "2e", 0.2423, 0.25, 0.9283], ["Ag", "2e", 0.4985, 0.25, 0.6179], ["Ag", "2e", 0.5896, 0.25, 0.184], ["Ga", "2e", 0.1356, 0.25, 0.6353], ["Ga", "2e", 0.6979, 0.25, 0.9183], ["Ga", "2e", 0.7574, 0.25, 0.4801]], "relaxed_in": "r²SCAN", "starting_structure": "a calculated one from the Alexandria database"}, "ground_state": {"method": "r²SCAN", "program": "our DFT code", "energy_above_hull_meV_per_atom": 83, "magnetic_order": "none"}, "run_times": {"this_property": ["Our DFT code, r²SCAN single point with Bader charges (14 atoms, 320 k-points): 33 s on 16 vCPUs (Intel Xeon)."]}}